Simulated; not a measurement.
{"formula": "MoS2", "space_group": "R3m", "property": "a dopant's or impurity's charge states, levels and formation energy", "of": {"defect": "In on Mo's site"}, "series": ["Guests on Mo's site in MoS2 (R3m)", "In on Mo's site in different crystals"], "results": {"r²SCAN+rVV10": {"method": {"name": "r²SCAN+rVV10 supercell at one k-point, searched from several starting structures in PBEsol, corrected for its size, and set against HSE06's band edges, with the energies of the states that are stable or nearly so from a larger supercell of 96 atoms at four k-points", "program": "VASP 6.6.1 for the supercells and the alignment of the band edges, and our DFT code for the host's permittivities, gap in HSE06 and competing phases, with our own scripts for the search, the relaxations and the size correction", "known_error": "As it's run here, 23 levels of single acceptors were 0.20 eV from measured ones on average, or 48% of their mean depth, and mostly too deep. It gave no value for 1 more, which may be the harder ones. The tests of the method as it's run here weren't blind: the calculation, and our rules for which values count, were refined after results on those cases had been seen, though nothing was fitted to them. With earlier builds and no larger supercell, a blind test missed our pass mark on 15 acceptors, whose depths were 0.20 eV from measured ones on average (75% of the mean depth), and mostly too large. Formation energies were checked only for 8 interstitial 3d metals in Si, and were 0.43 eV (16%) from measured ones on average, and mostly too low.", "formation_energies": "They are VASP's, all lowered by 0.07 eV, which is our DFT code's difference from it on single points at a charge of −1, each with its own elements. That is because VASP's PAW files here are lighter."}, "values": {"host_band_gap_in_HSE06_eV": 1.43, "stable_charges": [0, -1, -2, -3], "transition_levels": [{"charges": "0/-1", "above_valence_band_eV": 0.45, "below_conduction_band_eV": 0.98}, {"charges": "-1/-2", "above_valence_band_eV": 0.81, "below_conduction_band_eV": 0.61}, {"charges": "-2/-3", "above_valence_band_eV": 1.24, "below_conduction_band_eV": 0.19}], "formation_energy_with_fermi_level_at_valence_band_top_eV": {"+2": 4.78, "+1": 4.26, "0": 4.12, "-1": 4.56, "-2": 5.37, "-3": 6.61}, "formation_energy_with_fermi_level_in_mid_gap_eV": 3.85, "growth_for_these_energies": {"favours_the_defect": "most", "chemical_potentials_from_elements_at_0_K_eV": {"In": -1.93, "Mo": -2.97}, "in_equilibrium_with": ["elemental S", "solid In₂S₃ from the Materials Project"]}, "unpaired_electrons": {"0": null, "-1": null, "-2": 1, "-3": 0}, "capture_of_a_carrier": {"check_of_the_relaxation_energy": {"method": "r²SCAN+rVV10 in VASP, on its own structures, corrected for each cell's size", "in_the_first_supercell_at_one_k_point_eV": 0.05, "in_96_atoms_with_four_k_points_eV": 0.02}, "charge_before": 0, "captures": "electron", "zero_phonon_line_eV": 0.98, "relaxation_energy_eV": 0.05, "mean_phonon_energy_meV": null, "huang_rhys_factor": null, "classical_barrier_to_nonradiative_capture_eV": null, "emission_peak_if_radiative_eV": 0.93, "emission_width_at_300_K_eV": 0.12}}, "bader_charges": {"method": "Bader's partition of r²SCAN+rVV10's density in our DFT code, on VASP's structures and spins, in units of e. They are usually much smaller than formal charges.", "by_the_cell's_charge": {"0": {"guest": 1.36, "atom_that_it_replaces": 1.33, "nearest_neighbours": [{"element": "S", "count": 6, "mean_charge": -0.72, "in_the_perfect_crystal": -0.66}]}, "−1": {"guest": 1.36, "atom_that_it_replaces": 1.33, "nearest_neighbours": [{"element": "S", "count": 6, "mean_charge": -0.74, "in_the_perfect_crystal": -0.66}]}, "−2": {"guest": 1.38, "atom_that_it_replaces": 1.33, "nearest_neighbours": [{"element": "S", "count": 6, "mean_charge": -0.77, "in_the_perfect_crystal": -0.66}]}, "−3": {"guest": 1.38, "atom_that_it_replaces": 1.33, "nearest_neighbours": [{"element": "S", "count": 6, "mean_charge": -0.79, "in_the_perfect_crystal": -0.66}]}}}, "second_code": {"method": "Our DFT code repeated the stable states in r²SCAN+rVV10 as single points on VASP's structures and spins, with its own PAW files and its own energies of the elements. It then searched each for a lower electronic state, with the spin free and the atoms held. The structures, the band edges, any change in a larger supercell and any hydrogen-like estimate are taken from the first calculation, so those aren't checked.", "levels_above_valence_band": {"(0/−1)": {"VASP_eV": 0.45, "dft_eV": 0.43, "difference_as_percent_of_the_gap": -1.2}, "(−1/−2)": {"VASP_eV": 0.81, "dft_eV": 0.79, "difference_as_percent_of_the_gap": -1.6}, "(−2/−3)": {"VASP_eV": 1.24, "dft_eV": 1.2, "difference_as_percent_of_the_gap": -2.5}}, "formation_energy_from_the_elements_in_mid_gap": {"VASP_eV": 4.96, "dft_eV": 4.89, "difference_as_percent": -1.5}, "search_by_charge": {"0": "It found no state more than 0.05 eV lower.", "−1": "It found no state more than 0.05 eV lower.", "−2": "It found no state more than 0.05 eV lower.", "−3": "It found no state more than 0.05 eV lower."}}, "g0w0": {"method": "Our DFT code ran G₀W₀ from r²SCAN, without spin–orbit coupling, on the host's own cell, with a k-mesh of 9×9×4, and on the defect's closed shells, with the supercell's 48 sites and one k-point. A closed shell's quasiparticle gives the level with the atoms held, and our own code corrects that for the cell's size, taking its charge as a point. It also adds the change that treating the layers as dielectric slabs makes to r²SCAN+rVV10's level in that cell. VASP's energy of the relaxation that follows is added where an electron leaves, and subtracted where one arrives. A level that takes several electrons at once is the mean of its steps. These levels weren't converged in the cell's size or checked against measurements, and a d or f level can depend strongly on the functional from which G₀W₀ starts.", "host's_gap_eV": 1.37, "levels": {"(−2/−3)": {"r²SCAN+rVV10's_level_as_percent_of_HSE06's_gap": 87, "G₀W₀'s_level_above_its_valence_band_eV": 1.26, "as_percent_of_its_gap": 92, "steps": [{"from_charge": -3, "to_charge": -2, "G₀W₀'s_level_with_the_atoms_held_eV": 1.24, "r²SCAN+rVV10's_relaxation_energy_eV": 0.03, "change_in_a_larger_supercell_eV": -0.01}]}}}}, "HSE06": {"method": {"name": "HSE06 supercell at one k-point, with the atoms relaxed from where r²SCAN+rVV10 left them after a search in PBEsol, and corrected for its size, with r²SCAN+rVV10's changes of energy in a larger supercell of 96 atoms at four k-points", "program": "Our DFT code, after the semilocal runs in VASP 6.6.1, with our own scripts for the search, the relaxations and the size correction", "known_error": "As it's run here, 22 levels of single acceptors were 0.12 eV from measured ones on average, or 29% of their mean depth. It gave no value for 2 more, which may be the harder ones. The tests of the method as it's run here weren't blind: the calculation, and our rules for which values count, were refined after results on those cases had been seen, though nothing was fitted to them."}, "values": {"host_band_gap_eV": 1.3, "stable_charges": [0, -1, -2, -3], "transition_levels": [{"charges": "0/-1", "above_valence_band_eV": 0.3, "below_conduction_band_eV": 0.99}, {"charges": "-1/-2", "above_valence_band_eV": 0.68, "below_conduction_band_eV": 0.62}, {"charges": "-2/-3", "above_valence_band_eV": 1.07, "below_conduction_band_eV": 0.23}], "capture_of_a_carrier": {"check_of_the_relaxation_energy": {"method": "r²SCAN+rVV10 in VASP, on its own structures, corrected for each cell's size", "in_the_first_supercell_at_one_k_point_eV": 0.05, "in_96_atoms_with_four_k_points_eV": 0.02}, "charge_before": 0, "captures": "electron", "zero_phonon_line_eV": 0.99, "relaxation_energy_eV": 0.07, "mean_phonon_energy_meV": null, "huang_rhys_factor": null, "classical_barrier_to_nonradiative_capture_eV": null, "emission_peak_if_radiative_eV": 0.92, "emission_width_at_300_K_eV": 0.14}}}, "DD-RSH-CAM": {"method": {"name": "DD-RSH-CAM supercell at one k-point, with the atoms relaxed from where r²SCAN+rVV10 left them after a search in PBEsol, and corrected for its size, with r²SCAN+rVV10's changes of energy in a larger supercell of 96 atoms at four k-points", "program": "Our DFT code, after the semilocal runs in VASP 6.6.1, with our own scripts for the search, the relaxations and the size correction", "known_error": "As it's run here, 20 levels of single acceptors were 0.53 eV from measured ones on average, or 122% of their mean depth, and mostly too deep. We count that as a miss. It gave no value for 4 more, which may be the harder ones. The tests of the method as it's run here weren't blind: the calculation, and our rules for which values count, were refined after results on those cases had been seen, though nothing was fitted to them."}, "values": {"host_band_gap_eV": 1.32, "stable_charges": [0, -1, -2, -3], "transition_levels": [{"charges": "0/-1", "above_valence_band_eV": 0.32, "below_conduction_band_eV": 1.0}, {"charges": "-1/-2", "above_valence_band_eV": 0.7, "below_conduction_band_eV": 0.63}, {"charges": "-2/-3", "above_valence_band_eV": 1.09, "below_conduction_band_eV": 0.23}], "capture_of_a_carrier": {"check_of_the_relaxation_energy": {"method": "r²SCAN+rVV10 in VASP, on its own structures, corrected for each cell's size", "in_the_first_supercell_at_one_k_point_eV": 0.05, "in_96_atoms_with_four_k_points_eV": 0.02}, "charge_before": 0, "captures": "electron", "zero_phonon_line_eV": 1.0, "relaxation_energy_eV": 0.06, "mean_phonon_energy_meV": null, "huang_rhys_factor": null, "classical_barrier_to_nonradiative_capture_eV": null, "emission_peak_if_radiative_eV": 0.94, "emission_width_at_300_K_eV": 0.13}}}}, "agreement": "The functionals r²SCAN+rVV10, HSE06 and DD-RSH-CAM agree that this defect can turn negative (an acceptor level), and that it is stable at a charge of 0, −1, −2 and −3. A level counts here however deep it is, and needn't dope the crystal. Of the levels that can be compared, (0/−1) differs most: r²SCAN+rVV10, HSE06 and DD-RSH-CAM put it 31%, 23% and 24% of the way up their gaps, and differ by 8% of the gap. These results aren't independent: the hybrids start from r²SCAN+rVV10's structures and spins, or from each other's, and try no other charge, and r²SCAN+rVV10 takes HSE06's band edges.", "formation_energy_from_the_elements_in_mid_gap": {"about": "The guest comes from its element at 0 K, and any atom that it replaces returns to its own, so no compound limits their chemical potentials. The Fermi level is in the middle of HSE06's gap, and each method has its own lowest charge there. The elements have r²SCAN's structures and magnetic orders in each method, but for weak moments and moves worth under 0.05 eV, and any change that r²SCAN found in a larger supercell is added in each. Unless it's noted otherwise, the r²SCAN and rev-vdW-DF2 values are VASP's, shifted by our DFT code's difference from it on single points in r²SCAN. The HSE06 value comes from the same code and supercells as its levels, with no dispersion forces. The rev-vdW-DF2 value comes from single points in VASP on r²SCAN's structures and spins, at each charge within 0.5 eV of the lowest in r²SCAN. HSE06's and rev-vdW-DF2's formation energies haven't been checked against measurements. HSE06's value rests on elemental Mo, and a hybrid is poorly suited to a metal with partly filled d bands.", "r²SCAN+rVV10": {"program": "VASP, shifted towards our DFT code", "charge": -1, "energy_eV": 4.89}, "HSE06": {"program": "our DFT code", "charge": -1, "energy_eV": 5.14, "by_charge_with_fermi_level_at_valence_band_top_eV": {"0": 5.49, "−1": 5.79, "−2": 6.46, "−3": 7.53}}, "rev-vdW-DF2": {"program": "VASP, shifted towards our DFT code", "charge": -1, "energy_eV": 5.06}, "agreement": {"on_the_sign": "they agree", "spread_eV": 0.25, "spread_as_percent_of_the_mean_size": 5}}, "explaining_quantities": {"about": "These are for the first supercell, and the charges that came out stable, except those whose energy is only an estimate. Each functional relaxes from the last one's structure, and stops once it's predicted to gain under 8 meV more (16 in r²SCAN, after its first step), so distances may be a few hundredths of an Å off its own minimum, or still the last one's. One k-point can split bonds that should be equal, by as much as 6% for a soft centre in a narrow gap, and so a splitting of that size doesn't show a real distortion. A guest's move off its site may be false too. Orbitals are Kohn–Sham ones at the supercell's one k-point, which misses the band edges, and count from that functional's own valence-band top with no correction for the cell's charge, so they aren't transition levels. The nearest atoms needn't all be bonded.", "host_band_edges_on_r²SCAN+rVV10's_structure_with_the_mean_potentials_aligned": {"r²SCAN+rVV10": {"valence_band_top_eV": 0.0, "conduction_band_bottom_eV": 1.03}, "HSE06": {"valence_band_top_eV": -0.29, "conduction_band_bottom_eV": 1.14}}, "host_static_permittivity_in_r²SCAN_principal_values": [5.9, 14.9, 14.9], "r²SCAN+rVV10": {"moments_and_shares": "within VASP's atomic spheres", "nearest_atoms_of_the_replaced_atom_Å": {"S": [2.4, 2.4, 2.4, 2.4, 2.4, 2.4]}, "by_charge": {"0": {"is_settled": false, "nearest_atoms_Å": {"S": [2.56, 2.56, 2.56, 2.56, 2.56, 2.57]}, "guest_off_its_site_Å": 0.02, "largest_move_of_a_host_atom_Å": 0.19, "the_cell's_moment_μB": 1, "moment_on_the_guest_μB": 0.01, "highest_filled_orbital": {"eV": -0.42, "percent_on_the_guest": 2}, "lowest_empty_orbital": {"eV": 0.06, "percent_on_the_guest": 1}}, "-1": {"is_settled": false, "nearest_atoms_Å": {"S": [2.54, 2.54, 2.55, 2.55, 2.57, 2.58]}, "guest_off_its_site_Å": 0.03, "largest_move_of_a_host_atom_Å": 0.22, "the_cell's_moment_μB": 2, "moment_on_the_guest_μB": 0.02, "highest_filled_orbital": {"eV": -0.16, "percent_on_the_guest": 2}, "lowest_empty_orbital": {"eV": 0.15, "percent_on_the_guest": 1}}, "-2": {"nearest_atoms_Å": {"S": [2.54, 2.54, 2.55, 2.55, 2.56, 2.57]}, "guest_off_its_site_Å": 0.02, "largest_move_of_a_host_atom_Å": 0.2, "the_cell's_moment_μB": 1, "moment_on_the_guest_μB": 0.02, "highest_filled_orbital": {"eV": -0.03, "percent_on_the_guest": 1}, "lowest_empty_orbital": {"eV": 0.27, "percent_on_the_guest": 3}}, "-3": {"nearest_atoms_Å": {"S": [2.54, 2.54, 2.54, 2.54, 2.54, 2.54]}, "guest_off_its_site_Å": 0.03, "largest_move_of_a_host_atom_Å": 0.18, "the_cell's_moment_μB": 0, "highest_filled_orbital": {"eV": 0.12, "percent_on_the_guest": 3}, "lowest_empty_orbital": {"eV": 1.15, "percent_on_the_guest": 0}}}}, "HSE06": {"moments_and_shares": "Hirshfeld's and Voronoi's, in our DFT code", "nearest_atoms_of_the_replaced_atom_Å": {"S": [2.39, 2.39, 2.39, 2.39, 2.39, 2.39]}, "by_charge": {"0": {"nearest_atoms_Å": {"S": [2.56, 2.56, 2.56, 2.56, 2.56, 2.57]}, "guest_off_its_site_Å": 0.02, "largest_move_of_a_host_atom_Å": 0.2, "the_cell's_moment_μB": 1, "moment_on_the_guest_μB": 0.04, "highest_filled_orbital": {"eV": -0.55, "percent_on_the_guest": 2}, "lowest_empty_orbital": {"eV": 0.46, "percent_on_the_guest": 3}}, "-1": {"nearest_atoms_Å": {"S": [2.54, 2.54, 2.54, 2.54, 2.57, 2.58]}, "guest_off_its_site_Å": 0.03, "largest_move_of_a_host_atom_Å": 0.23, "the_cell's_moment_μB": 2, "moment_on_the_guest_μB": 0.07, "highest_filled_orbital": {"eV": -0.26, "percent_on_the_guest": 4}, "lowest_empty_orbital": {"eV": 0.52, "percent_on_the_guest": 2}}, "-2": {"nearest_atoms_Å": {"S": [2.53, 2.53, 2.54, 2.54, 2.56, 2.57]}, "guest_off_its_site_Å": 0.02, "largest_move_of_a_host_atom_Å": 0.21, "the_cell's_moment_μB": 1, "moment_on_the_guest_μB": 0.04, "highest_filled_orbital": {"eV": -0.11, "percent_on_the_guest": 2}, "lowest_empty_orbital": {"eV": 0.65, "percent_on_the_guest": 3}}, "-3": {"nearest_atoms_Å": {"S": [2.53, 2.54, 2.54, 2.54, 2.54, 2.54]}, "guest_off_its_site_Å": 0.02, "largest_move_of_a_host_atom_Å": 0.19, "the_cell's_moment_μB": 0, "highest_filled_orbital": {"eV": 0.02, "percent_on_the_guest": 3}, "lowest_empty_orbital": {"eV": 1.58, "percent_on_the_guest": 0}}}}, "DD-RSH-CAM": {"moments_and_shares": "Hirshfeld's and Voronoi's, in our DFT code", "nearest_atoms_of_the_replaced_atom_Å": {"S": [2.39, 2.39, 2.39, 2.39, 2.39, 2.39]}, "by_charge": {"0": {"nearest_atoms_Å": {"S": [2.56, 2.56, 2.56, 2.56, 2.57, 2.58]}, "guest_off_its_site_Å": 0.02, "largest_move_of_a_host_atom_Å": 0.2, "the_cell's_moment_μB": 1, "moment_on_the_guest_μB": 0.03, "highest_filled_orbital": {"eV": -0.53, "percent_on_the_guest": 2}, "lowest_empty_orbital": {"eV": 0.48, "percent_on_the_guest": 3}}, "-1": {"nearest_atoms_Å": {"S": [2.54, 2.54, 2.55, 2.55, 2.57, 2.59]}, "guest_off_its_site_Å": 0.03, "largest_move_of_a_host_atom_Å": 0.23, "the_cell's_moment_μB": 2, "moment_on_the_guest_μB": 0.06, "highest_filled_orbital": {"eV": -0.24, "percent_on_the_guest": 3}, "lowest_empty_orbital": {"eV": 0.55, "percent_on_the_guest": 2}}, "-2": {"nearest_atoms_Å": {"S": [2.54, 2.54, 2.54, 2.54, 2.57, 2.58]}, "guest_off_its_site_Å": 0.02, "largest_move_of_a_host_atom_Å": 0.22, "the_cell's_moment_μB": 1, "moment_on_the_guest_μB": 0.04, "highest_filled_orbital": {"eV": -0.09, "percent_on_the_guest": 2}, "lowest_empty_orbital": {"eV": 0.66, "percent_on_the_guest": 3}}, "-3": {"nearest_atoms_Å": {"S": [2.54, 2.54, 2.54, 2.54, 2.54, 2.55]}, "guest_off_its_site_Å": 0.03, "largest_move_of_a_host_atom_Å": 0.19, "the_cell's_moment_μB": 0, "highest_filled_orbital": {"eV": 0.03, "percent_on_the_guest": 3}, "lowest_empty_orbital": {"eV": 1.57, "percent_on_the_guest": 0}}}}}, "structure": {"host": {"relaxed_in": "r²SCAN+rVV10", "relaxed_by": "our DFT code", "cell": {"a": 3.175, "c": 18.585}, "sites": [["Mo", "3a", 0, 0, 0], ["S", "3a", 0, 0, 0.2497], ["S", "3a", 0, 0, 0.417]], "starting_structure": "a measured one from the Crystallography Open Database"}, "defect_in_r²SCAN+rVV10": {"supercell_vectors_Å": [[6.351, -3.667, -6.195], [0.0, 7.333, -6.195], [6.351, 3.667, 6.195]], "the_16_nearest_atoms_from_the_guest_by_charge_Å": {"0, not settled": [["S", 0.0, 2.01, 1.58], ["S", -1.74, -1.01, 1.59], ["S", 1.72, -1.01, -1.61], ["S", 1.74, -1.01, 1.59], ["S", -1.72, -1.0, -1.61], ["S", 0.0, 2.01, -1.61], ["Mo", 1.61, 2.84, -0.02], ["Mo", -3.26, -0.03, -0.02], ["Mo", -1.59, 2.85, -0.02], ["Mo", -1.66, -2.81, -0.02], ["Mo", 3.27, -0.02, -0.01], ["Mo", 1.68, -2.81, -0.01], ["S", -3.16, 1.83, 1.52], ["S", 0.0, -3.65, 1.52], ["S", -3.16, 1.83, -1.56], ["S", 0.01, -3.65, -1.55]], "-1, not settled": [["S", 1.72, -1.01, 1.58], ["S", -1.72, -1.01, 1.58], ["S", 1.7, -1.0, -1.61], ["S", -1.7, -1.0, -1.62], ["S", 0.0, 2.03, 1.57], ["S", 0.0, 2.01, -1.62], ["Mo", 3.25, -0.06, -0.03], ["Mo", -3.26, -0.06, -0.03], ["Mo", -1.62, -2.84, -0.03], ["Mo", 1.62, -2.84, -0.03], ["Mo", 1.6, 2.85, -0.03], ["Mo", -1.6, 2.86, -0.03], ["S", -3.15, 1.82, 1.5], ["S", 3.16, 1.82, 1.5], ["S", -3.15, 1.82, -1.56], ["S", 3.16, 1.82, -1.56]], "-2": [["S", -1.72, -1.01, 1.58], ["S", 1.72, -1.01, 1.58], ["S", -1.7, -1.0, -1.61], ["S", 1.7, -1.0, -1.61], ["S", 0.0, 2.02, 1.57], ["S", 0.0, 2.01, -1.6], ["Mo", -3.25, -0.02, -0.02], ["Mo", 3.26, -0.02, -0.02], ["Mo", -1.61, 2.85, -0.02], ["Mo", -1.64, -2.83, -0.02], ["Mo", 1.61, 2.85, -0.02], ["Mo", 1.65, -2.83, -0.02], ["S", -3.16, 1.83, 1.51], ["S", 3.16, 1.83, 1.51], ["S", 0.0, -3.67, 1.51], ["S", 3.16, 1.83, -1.56]], "-3": [["S", 0.0, 1.98, 1.58], ["S", 1.7, -1.01, -1.59], ["S", -1.71, -1.02, 1.58], ["S", -1.7, -1.02, -1.6], ["S", 0.0, 1.97, -1.61], ["S", 1.71, -1.02, 1.58], ["Mo", -1.62, 2.82, -0.02], ["Mo", 1.63, 2.82, -0.02], ["Mo", -3.27, -0.04, -0.01], ["Mo", 3.27, -0.04, -0.01], ["Mo", -1.65, -2.85, -0.02], ["Mo", 1.65, -2.85, -0.02], ["S", 3.17, 1.81, 1.52], ["S", -3.17, 1.81, 1.52], ["S", 3.17, 1.81, -1.55], ["S", -3.18, 1.81, -1.55]]}}}, "notes": {"on all the methods": ["Charges from +3 to −3 were calculated, in a supercell of 48 atoms whose images lie 9.6 Å apart. There, at one mean-value k-point, away from Γ, VASP relaxed 54 defect structures with PBEsol, and then, with r²SCAN+rVV10, the best at each charge that the defect held. A relaxation stops, often at its first step in the second functional, once it is predicted to gain under 4 meV more in the first or 8 meV in the second (16 after its first step), and that gain is counted. One that runs out of steps may have up to 50 meV left. The size correction (after Kumagai and Oba) uses a static permittivity of 5.9 to 14.9 by axis. That correction takes the crystal as uniform, and served for the search's comparisons of sites, structures and spins in PBEsol and r²SCAN+rVV10, and for relaxation energies. For the formation energies and levels it was then replaced, in each functional and supercell, by a like correction for a Gaussian charge in a stack of dielectric slabs, one for each layer, with 0.7 Å of vacuum between them and the same overall permittivities. That includes a dipole across the nearest gap between layers, whose size was matched to the far atoms' potentials. None of the tests against measurements used the slabs. Of the structures in PBEsol, 20 began from random distortions, at charges of +1, 0, −1, −2 and −3. Where PBEsol left other forms near the best there, the lowest few were relaxed in r²SCAN+rVV10 too. That stage found no clearly lower state that is counted.", "Only the nearest neighbours are listed, so longer bonds may be left out.", "Every value leaves out spin–orbit coupling, which in r²SCAN+rVV10 narrows the host's gap by 0.03 eV (3%).", "The host was relaxed with its symmetry kept. On a coarser k-mesh that both codes took, VASP's gap with the supercell's PAW files differs from our DFT code's in HSE06 by +0.014 eV (+1.0%), and in DD-RSH-CAM by +0.005 eV (+0.4%).", "DD-RSH-CAM's share of exact exchange comes from the electronic permittivity in r²SCAN, and wasn't made self-consistent. Fitted to the screening in the random-phase approximation on r²SCAN's bands, its inverse range is 1.39 Å⁻¹.", "The search can still miss a lower structure. In 91 settled defects of a random sample, twelve further random starting structures at each charge that they held lowered the least energy at some Fermi level by over 0.1 eV in 11, in r²SCAN's first supercell. The median of those falls was 0.4 eV (17% of the gap), and the largest 1.9 eV. Counting unstable charges too, 27 of 424 states fell by over 0.1 eV. This record's values include no such further random structures.", "To scale any error here, 0.1 eV is 7% of this crystal's gap in HSE06. The tests and other runs of ours that the methods' notes cite mostly used earlier builds of the programs."], "on r²SCAN+rVV10": ["Aligned by the mean electrostatic potential, HSE06's valence-band top lies 0.29 eV below r²SCAN+rVV10's, and its conduction-band bottom 0.11 eV above r²SCAN+rVV10's, whose gap is 1.03 eV with the supercell's settings. Unless it is said below, a deep level stays put while those edges move, so its depth changes by that edge's shift.", "With r²SCAN+rVV10, VASP also relaxed the states that are stable or nearly so in a larger supercell, of 96 atoms whose images lie 12.7 Å apart, and corrected them likewise. That changed their energies by +0.08 eV at 0, +0.11 eV at −1, +0.12 eV at −2 and +0.11 eV at −3. In that cell they and the perfect crystal were last relaxed with four k-points in place of one, which by itself changed their energies by up to 0.13 eV. One more state was run in that cell, but at a charge of +1, a carrier that was held in the first cell didn't stay localised there by our test, which can be too strict, so its energy is less sure. The results include those changes, while the structures and the relaxation that follows a capture are the first cell's. Any other charge takes the change of the nearest one that was repeated. Counting from the valence-band top, the first cell alone gave (0/−1) at 0.42 eV; (−1/−2) at 0.80 eV; (−2/−3) at 1.25 eV. A still larger cell might move the formation energy by up to as much again, either way.", "No positive state was found to be stable in the gap (though the crossing (+1/0) lies only 0.14 eV inside the valence band).", "At a charge of −1, with two unpaired electrons and 78% of the atoms' spin on four Mo, it has 6 S at 2.54 to 2.58 Å, where Mo had 6 S at 2.40 Å. At a charge of 0, with one unpaired electron and 85% of the atoms' spin on six Mo, it has 6 S at 2.56 Å, where Mo had 6 S at 2.40 Å. At a charge of −2, with one unpaired electron and 56% of the atoms' spin on two Mo, it has 6 S at 2.54 to 2.57 Å, where Mo had 6 S at 2.40 Å. At a charge of −3, it has 6 S at 2.54 Å, where Mo had 6 S at 2.40 Å.", "At a charge of 0 the defect can capture an electron from the conduction-band bottom, which frees 0.98 eV. The atoms then move, by 0.9 amu^½ Å in mass-weighted distance, and give 0.05 eV to phonons, so the emission peaks at 0.93 eV. They relax too little within the cell for the phonons' energy to be told from noise, but by a classical estimate the band is 0.12 eV wide at half its height at 300 K. As it came, that energy is 22 meV, for a Huang–Rhys factor of 2.3, which is only for information. The two states' parabolas cross 4.3 eV up, which is the classical barrier to capture without light. Any error in HSE06's gap passes into these energies. With so little relaxation the barrier can't be told from noise either. In our tests of an earlier version of this method in GaN, emission peaks were 0.15 to 0.9 eV too low, or 4 to 26% of its gap.", "Each layer's mean position in its plane was held, since in a supercell one defect can make whole layers slide, as it couldn't in a large crystal. The spin isn't settled, since in the first supercell, with three unpaired electrons the charge of 0 lies only about 0.01 eV higher than with one; and with no unpaired electrons the charge of −1 lies only about 0.06 eV higher than with two. That near the conduction-band bottom, and at so high a charge, (−2/−3) may not lie in the gap at all, given the error of the correction for the cell's size.", "With the Fermi level at the valence-band top, the formation energy is 5.70 eV at a charge of +3. By these runs that charge is never stable, and in a larger cell the defect may not keep it.", "The chemical potentials rest on energies at 0 K in r²SCAN+rVV10, by our DFT code, of the elements, the host and any competing phases, each relaxed within its symmetry and searched for lower magnetic states in small cells. Those phases were picked from lists of known and predicted crystals by earlier calculations and learned potentials' estimates, so one may have been missed. Unmeasured cells that seem to be only the host with a little of the guest weren't counted."], "on HSE06": ["Our DFT code then relaxed the perfect cell and nine of the defect's structures in HSE06, on the same lattice but without dispersion forces. The perfect cell's atoms moved by up to 0.02 Å, which gained 0.12 eV, and the defect's structures were given the same moves beforehand. The valence-band top and the gap of 1.30 eV are HSE06's by our DFT code for the crystal's own cell, whose atoms were relaxed likewise, but on a k-mesh and with its symmetry kept. That narrowed the gap by 0.13 eV.", "At each structure's end our DFT code searched for a lower electronic state, with the net spin free. The atoms were held in that search, so it can miss a state that is lower only once they have moved. For the states that count it found none more than 0.03 eV lower.", "With r²SCAN+rVV10, VASP also relaxed the states that are stable or nearly so in a larger supercell, of 96 atoms whose images lie 12.7 Å apart, and corrected them likewise. That changed their energies by +0.08 eV at 0, +0.11 eV at −1, +0.12 eV at −2 and +0.11 eV at −3. In that cell they and the perfect crystal were last relaxed with four k-points in place of one, which by itself changed their energies by up to 0.13 eV. One more state was run in that cell, but at a charge of +1, a carrier that was held in the first cell didn't stay localised there by our test, which can be too strict, so its energy is less sure. HSE06 wasn't run in that cell, and its energies at those charges are given the same changes. Any other charge takes the change of the nearest one that was repeated.", "As the Fermi level rises through the gap, the defect's charge goes from 0 to −1, then −2, then −3. (0/−1) lies 0.30 eV above the valence-band top and 0.99 eV below the conduction-band bottom. (−1/−2) lies 0.68 eV above the valence-band top and 0.62 eV below the conduction-band bottom. (−2/−3) lies 1.07 eV above the valence-band top and 0.23 eV below the conduction-band bottom. No positive state was found to be stable in the gap (though the crossing (+1/0) lies only 0.33 eV inside the valence band).", "Counting from the valence-band top, the study from r²SCAN+rVV10's energies, in HSE06's gap of 1.43 eV on r²SCAN's structure, has (0/−1) at 0.44 eV; (−1/−2) at 0.81 eV; (−2/−3) at 1.24 eV.", "At a charge of −1, with two unpaired electrons and 73% of the atoms' spin on four Mo, it has 6 S at 2.54 to 2.58 Å, where Mo had 6 S at 2.39 Å. At a charge of 0, with one unpaired electron and 80% of the atoms' spin on six Mo, it has 6 S at 2.56 Å, where Mo had 6 S at 2.39 Å. At a charge of −2, with one unpaired electron and 64% of the atoms' spin on three Mo, it has 6 S at 2.53 to 2.57 Å, where Mo had 6 S at 2.39 Å. At a charge of −3, it has 6 S at 2.54 Å, where Mo had 6 S at 2.39 Å.", "The defect's own relaxation in HSE06 gained 0.02 eV at +3, 0.01 eV at +2, 0.03 eV at +1, 0.01 eV at 0, 0.01 eV at −1, 0.02 eV at −2 and 0.01 eV at −3.", "At a charge of 0 the defect can capture an electron from the conduction-band bottom, which frees 0.99 eV. The atoms then move, by 1.1 amu^½ Å in mass-weighted distance, and give 0.07 eV to phonons, so the emission peaks at 0.92 eV. They relax too little within the cell for the phonons' energy to be told from noise, but by a classical estimate the band is 0.14 eV wide at half its height at 300 K. As it came, that energy is 30 meV, for a Huang–Rhys factor of 2.4, which is only for information. The two states' parabolas cross 3.1 eV up, which is the classical barrier to capture without light. Any error in HSE06's gap passes into these energies. With so little relaxation the barrier can't be told from noise either. This hybrid's light, as it's calculated here, wasn't checked against measurement.", "Each layer's mean position in its plane was held, since in a supercell one defect can make whole layers slide, as it couldn't in a large crystal. That near the conduction-band bottom, and at so high a charge, (−2/−3) may not lie in the gap at all, given the error of the correction for the cell's size."], "on DD-RSH-CAM": ["Our DFT code then relaxed the perfect cell and nine of the defect's structures in DD-RSH-CAM, on the same lattice but without dispersion forces. The perfect cell's atoms moved by up to 0.02 Å, which gained 0.13 eV, and the defect's structures were given the same moves beforehand. The valence-band top and the gap of 1.32 eV are DD-RSH-CAM's by our DFT code for the crystal's own cell, whose atoms were relaxed likewise, but on a k-mesh and with its symmetry kept. That narrowed the gap by 0.13 eV. DD-RSH-CAM's share of exact exchange falls from 100% at short range to 8% at long range, which is the inverse of the crystal's electronic permittivity, and is half way between at 0.3 Å. Where a band edge is made of d levels whose shell isn't full, DD-RSH-CAM's gap can be far too wide: by 1 to 3 eV in the monoxides from MnO to NiO (Liu et al., 2020, J. Phys.: Condens. Matter 32, 015502). In our tests it is 0.7 eV too wide in TiO₂, whose shell is empty, and in LiCoO₂, whose cobalt has no moment, it is 6.5 eV where HSE06 gives 4.2.", "At each structure's end our DFT code searched for a lower electronic state, with the net spin free. The atoms were held in that search, so it can miss a state that is lower only once they have moved. For the states that count it found none more than 0.03 eV lower.", "With r²SCAN+rVV10, VASP also relaxed the states that are stable or nearly so in a larger supercell, of 96 atoms whose images lie 12.7 Å apart, and corrected them likewise. That changed their energies by +0.08 eV at 0, +0.11 eV at −1, +0.12 eV at −2 and +0.11 eV at −3. In that cell they and the perfect crystal were last relaxed with four k-points in place of one, which by itself changed their energies by up to 0.13 eV. One more state was run in that cell, but at a charge of +1, a carrier that was held in the first cell didn't stay localised there by our test, which can be too strict, so its energy is less sure. DD-RSH-CAM wasn't run in that cell, and its energies at those charges are given the same changes. Any other charge takes the change of the nearest one that was repeated.", "As the Fermi level rises through the gap, the defect's charge goes from 0 to −1, then −2, then −3. (0/−1) lies 0.32 eV above the valence-band top and 1.00 eV below the conduction-band bottom. (−1/−2) lies 0.70 eV above the valence-band top and 0.63 eV below the conduction-band bottom. (−2/−3) lies 1.09 eV above the valence-band top and 0.23 eV below the conduction-band bottom. No positive state was found to be stable in the gap (though the crossing (+1/0) lies only 0.30 eV inside the valence band).", "Counting from the valence-band top, the study from r²SCAN+rVV10's energies, in HSE06's gap of 1.4 eV, has (0/−1) at 0.44 eV; (−1/−2) at 0.81 eV; (−2/−3) at 1.24 eV. That puts (0/−1) 0.98 eV, (−1/−2) 0.61 eV and (−2/−3) 0.19 eV below HSE06's conduction-band bottom.", "At a charge of −1, with two unpaired electrons and 73% of the atoms' spin on four Mo, it has 6 S at 2.54 to 2.59 Å, where Mo had 6 S at 2.39 Å. At a charge of 0, with one unpaired electron and 81% of the atoms' spin on six Mo, it has 6 S at 2.57 Å, where Mo had 6 S at 2.39 Å. At a charge of −2, with one unpaired electron and 58% of the atoms' spin on two Mo, it has 6 S at 2.54 to 2.58 Å, where Mo had 6 S at 2.39 Å. At a charge of −3, it has 6 S at 2.54 Å, where Mo had 6 S at 2.39 Å.", "The defect's own relaxation in DD-RSH-CAM gained 0.02 eV at +3, 0.02 eV at +2, 0.03 eV at +1, 0.01 eV at 0, 0.01 eV at −1, 0.02 eV at −2 and 0.01 eV at −3.", "At a charge of 0 the defect can capture an electron from the conduction-band bottom, which frees 1.00 eV. The atoms then move, by 1.1 amu^½ Å in mass-weighted distance, and give 0.06 eV to phonons, so the emission peaks at 0.94 eV. They relax too little within the cell for the phonons' energy to be told from noise, but by a classical estimate the band is 0.13 eV wide at half its height at 300 K. As it came, that energy is 30 meV, for a Huang–Rhys factor of 2.1, which is only for information. The two states' parabolas cross 3.5 eV up, which is the classical barrier to capture without light. Any error in DD-RSH-CAM's gap passes into these energies. With so little relaxation the barrier can't be told from noise either. This hybrid's light, as it's calculated here, wasn't checked against measurement.", "Each layer's mean position in its plane was held, since in a supercell one defect can make whole layers slide, as it couldn't in a large crystal. That near the conduction-band bottom, and at so high a charge, (−2/−3) may not lie in the gap at all, given the error of the correction for the cell's size."]}, "run_times": ["HSE06 single point, with a search for lower states, in our DFT code, 2 runs (48 atoms): 139 to 417 s each on 8 vCPUs (AMD EPYC, Intel Xeon).", "HSE06 relaxation, with a search for lower states, in our DFT code, 10 runs (48 atoms): 68 to 957 s each on 8 vCPUs (AMD EPYC, Intel Xeon).", "HSE06 band edges of the host in our DFT code (3 atoms): 7 s on 16 vCPUs (AMD EPYC).", "HSE06 relaxation of the host's own cell in our DFT code (3 atoms): 12 s on 8 vCPUs (AMD EPYC).", "HSE06 band edges of the host in our DFT code (3 atoms): 26 s on 8 vCPUs (Intel Xeon).", "DD-RSH-CAM single point, with a search for lower states, in our DFT code, 2 runs (48 atoms): 165 to 974 s each on 8 vCPUs (AMD EPYC, Intel Xeon).", "DD-RSH-CAM relaxation, with a search for lower states, in our DFT code, 10 runs (48 atoms): 103 to 3,245 s each on 8 vCPUs (AMD EPYC, Intel Xeon).", "DD-RSH-CAM band edges of the host in our DFT code (3 atoms): 7 s on 16 vCPUs (AMD EPYC).", "DD-RSH-CAM relaxation of the host's own cell in our DFT code (3 atoms): 15 s on 8 vCPUs (Intel Xeon).", "DD-RSH-CAM band edges of the host in our DFT code (3 atoms): 17 s on 8 vCPUs (Intel Xeon).", "HSE06 single point of a reference in our DFT code, 2 runs (1 atoms): 11 to 15 s each on 8 vCPUs (AMD EPYC).", "r²SCAN+rVV10 single point, with a search for lower states, in our DFT code, 5 runs (48 atoms): 67 to 257 s each on 8 vCPUs (AMD EPYC, Intel Xeon).", "r²SCAN+rVV10 single point of a reference in our DFT code, 2 runs (1 atoms): 3 to 4 s each on 8 vCPUs (AMD EPYC).", "G₀W₀ of the host in our DFT code (3 atoms): 116 s on 16 vCPUs (Intel Xeon).", "G₀W₀ of a doped supercell in our DFT code (48 atoms): 39 s on 16 vCPUs (AMD EPYC)."]}